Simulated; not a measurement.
{"step": "RuCl4* + AlH2* → AlH2Cl* + RuCl3*", "face": "Ru(0001)", "about": "Part of a network of reactions for the thermal atomic layer deposition of Ru on itself. The slab was cut from the crystal at rev-vdW-DF2's lattice (a = 2.711, c = 4.276 Å), and is 6.4 Å thick, with its lowest 50% of atoms held. In rev-vdW-DF2's tests of this slab with Cl, CO and an adatom, a finer k-mesh than the energies' moved an energy of adsorption by up to 0.01 eV (0.5%), a wider cell (where the site was the same) by 0.01 eV (0.6%), and more held layers by 0.07 eV (3.3%), where the percentages are of those energies' mean size.", "method": "Plane-wave PAW DFT in our DFT code. rev-vdW-DF2 made the structures and vibrations, from starts that learned potentials proposed, and r²SCAN+rVV10, optB88-vdW and RPBE are single points on those structures. optB88-vdW is close kin to rev-vdW-DF2, so their agreement shows little, and RPBE has no dispersion, so it binds large fragments too weakly. A star marks what is adsorbed. Each fragment is alone in its cell on a clean face, where a film that grows is crowded and rough. Energies are electronic, with no zero-point energy unless they say so. The slab is Ru64, with its lowest 32 atoms held, in a cell of 1.02 nm² by 22.5 Å, with a dipole correction. Its k-mesh is 2×2 shifted for structures and 3×3 shifted for energies, which are extrapolated from a Gaussian smearing of 0.2 eV. Each energy had a search for lower electronic states. rev-vdW-DF2's also tested for a magnet, and the other methods have spin only where it found one. Wavenumbers are with the slab held still, so by the reduced mass the stretch of a bond to one of its atoms is too low, by up to about half where that atom is much the lighter. Reactants and products are each at their lowest found, and apart, from runs that aren't among those timed here. For a metal complex that any cycle doses, a whole silane, H2, O2, O3 and N2O, that is only among the forms in which it lands from the gas. Atoms count as bonded within 1.22 times the sum of their covalent radii plus 0.1 Å, and hollows of different stacking aren't told apart.", "search": "The learned potential PET-MAD began 18 scans and 40 guesses with the bonds half made, and refined the lowest, which it also tried at 24 other places. Another learned potential climbed from 32 copies of the lowest tops. DFT tried 4 of the lowest paths, and a lower one may exist. Moves between sites and conformers are taken to be faster than the step. One calculator jumped between all these structures, which is the likely cause of any warning on its trajectory's energy.", "known_errors": ["Against 15 barriers of small molecules on Ru, Rh, Ir and NiAl, derived from measurements (three are those of functionals that match molecular beams, one of them RPBE), the mean absolute error was 0.41 eV (46% of the mean size) in rev-vdW-DF2, 0.50 (55%) in r²SCAN+rVV10, 0.35 (39%) in optB88-vdW and 0.16 (18%) in RPBE. On average rev-vdW-DF2 put the 7 from the gas 0.56 eV (77%) too low, the 5 splittings on the surface 0.29 eV (31%) too low and the 3 recombinations 0.28 eV (22%) too high. In rev-vdW-DF2, 29 differences between them of over 0.2 eV (0.87 on average) were 58% off, and 86% had the right sign. So rev-vdW-DF2 missed our pass mark (0.2 eV and 25%, with differences under 50% off and 85% right in sign). RPBE met it. Trends between faces are barely tested. No measured case had a halogen, a precursor or a large ligand, or was on Mo or a silicide.", "In all 26 whole reactions that were checked against tabulated enthalpies (of metal halides, carbonyls and RuO₄), all four methods put the way from the gaseous precursor to the film too far uphill, by a mean 1.6 to 1.9 eV a molecule (47% to 57% of the mean size). Their spread doesn't show this error, and how it's shared among the steps is unknown.", "A random 162 steps were searched again on PET-MAD alone, about three times as hard and from another seed. In rev-vdW-DF2 its top was over 0.1 eV lower (about 14% of a typical barrier) in 24, and that much higher in 11. Only 10 of the lower ones were converged saddles that lead to the products, and those were at most 0.5 eV lower.", "As a test of the program alone, VASP made r²SCAN+rVV10 single points on the same structures for 1099 steps of smaller fragments without spin. Its barriers differed from our DFT code's by a mean 0.004 eV (0.6% of their mean size), and by at most 0.03."], "outcome": "The top is a saddle that was converged on DFT's forces, with a negative curvature along its mode. DFT relaxations from its two sides gave the structures before and after it. Those could stop at 0.05 eV/Å, so either may be a shelf and no true minimum.", "top_above_the_reactants_eV": {"rev-vdW-DF2": 0.39, "r²SCAN+rVV10": 0.45, "optB88-vdW": 0.39, "RPBE": 0.49, "range": "0.10 eV, 23% of their mean size (0.06 eV without RPBE)"}, "reaction_energy_eV": {"rev-vdW-DF2": -0.36, "r²SCAN+rVV10": -0.32, "optB88-vdW": -0.37, "RPBE": -0.75, "range": "0.43 eV, 96% of their mean size (0.05 eV without RPBE)", "signs": "agree"}, "rates": {"about": "By transition-state theory, at kT/h over the highest in free energy of the top and the two sides, with no tunnelling, diffusion or count of equivalent paths. Where two fragments meet, a constant is per site, and is to be multiplied by both coverages. The adsorbate's atoms vibrate harmonically on a rigid slab, with imaginary modes and those under 50 cm⁻¹ raised to that, which understates the entropy of what is loosely bound.", "°C": [200, 300, 400], "forward": {"rev-vdW-DF2_zero_point_change_to_the_top_eV": -0.02, "rev-vdW-DF2_prefactor_over_the_top_at_300_°C_per_s": "1.1e+13", "log10_rate_constant_per_s": {"rev-vdW-DF2": [9.0, 9.7, 10.2], "r²SCAN+rVV10": [8.4, 9.2, 9.8], "optB88-vdW": [9.0, 9.7, 10.3], "RPBE": [7.9, 8.8, 9.5], "range": [1.1, 0.9, 0.8], "range_without_RPBE": [0.6, 0.5, 0.5]}}, "backward": {"rev-vdW-DF2_zero_point_change_to_the_top_eV": 0.0, "rev-vdW-DF2_prefactor_over_the_top_at_300_°C_per_s": "5.0e+11", "log10_rate_constant_per_s": {"rev-vdW-DF2": [3.7, 5.1, 6.1], "r²SCAN+rVV10": [3.5, 4.9, 5.9], "optB88-vdW": [3.6, 5.1, 6.0], "RPBE": [-1.5, 0.8, 2.4], "range": [5.2, 4.3, 3.7], "range_without_RPBE": [0.2, 0.2, 0.2]}}}, "in_rev-vdW-DF2": {"apart": {"RuCl4*": "Ru to 3 Ru; Cl to 1 Ru (×2); Cl to 2 Ru (×2)", "AlH2*": "Al to 3 Ru; H to 1 Ru", "AlH2Cl*": "Al to 3 Ru; H to 1 Ru (×2)", "RuCl3*": "Ru to 3 Ru; Cl to 1 Ru (×2); Cl to 2 Ru"}, "along_the_path": {"before": {"eV_against_the_top_on_the_structures_mesh": -0.26, "parting_Ru1–Cl3_Å": 2.35, "forming_Cl3–Al6_Å": 3.91, "bonded": "Ru to 3 Ru; Cl to 2 Ru (×2); Cl to 1 Ru (×2); Al to 3 Ru; H to 1 Ru"}, "top": {"eV_against_the_top_on_the_structures_mesh": 0.0, "parting_Ru1–Cl3_Å": 2.44, "forming_Cl3–Al6_Å": 2.53, "bonded": "Ru to 3 Ru; Cl to 1 Ru (×2); Cl to 2 Ru; Cl to 3 Ru; Al to 3 Ru; H to 1 Ru"}, "after": {"eV_against_the_top_on_the_structures_mesh": -0.68, "parting_Ru1–Cl3_Å": 4.01, "forming_Cl3–Al6_Å": 2.31, "bonded": "Ru to 4 Ru; Cl to 1 Ru (×3); Cl to 3 Ru; Al to 3 Ru; H to 1 Ru"}}, "at_the_top": {"bonds_to_the_slab_Å": {"Ru1–Ru(s)": [2.6, 2.63, 2.78], "Cl2–Ru(s)": [2.49], "Cl3–Ru(s)": [2.6], "Cl4–Ru(s)": [2.54, 2.54], "Cl5–Ru(s)": [2.44, 2.58, 2.6], "Al6–Ru(s)": [2.51, 2.56, 2.81], "H7–Ru(s)": [1.7]}, "own_bonds_Å": {"Ru1–Cl2": 2.37, "Ru1–Cl3": 2.44, "Ru1–Cl4": 2.4, "Ru1–Cl5": 2.79, "Cl3–Al6": 2.53, "Al6–H7": 1.88, "Al6–H8": 1.59}, "bader_charge_e": -0.57, "bader_charges_e": {"Ru1": 0.5, "Cl2": -0.45, "Cl3": -0.58, "Cl4": -0.44, "Cl5": -0.44, "Al6": 1.93, "H7": -0.41, "H8": -0.67}, "work_function_eV": {"clean": 5.3, "with_it": 5.06}, "d_band_centre_of_the_bonded_atoms_when_clean_eV": -1.46, "largest_move_of_a_slab_atom_Å": 0.09, "wavenumbers_cm-1": "68i 50 59 74 99 111 130 137 159 164 169 179 188 191 226 232 263 290 407 441 504 852 1655 1877", "structure_Å": "Ru1 0.00 0.00 2.13; Cl2 1.57 1.77 2.33; Cl3 -2.17 1.03 2.53; Cl4 -1.07 -2.15 2.16; Cl5 2.32 -1.55 2.00; Al6 -2.88 3.43 2.09; H7 -1.11 3.89 1.68; H8 -3.14 3.83 3.61; Ru(s) 1.16 -0.86 -0.04; Ru(s) -0.21 1.47 -0.04; Ru(s) -1.57 -0.88 0.01; Ru(s) 2.50 1.54 0.03; Ru(s) -2.94 1.46 0.08; Ru(s) -0.25 -3.25 0.02; Ru(s) 2.49 -3.20 0.02; Ru(s) 3.86 -0.87 0.02; Ru(s) -1.52 3.85 0.03; Ru(s) -4.32 3.82 0.02"}}, "notes": ["Past the top further bonds part, to give AlH2Cl* + RuCl2* + Cl*, so the path doesn't end at the equation's products, and any backward rate follows only from detailed balance."], "run_times": ["a search for a fragment's poses with the learned potential PET-MAD (69 atoms): 851 s on 16 vCPUs (AMD EPYC).", "a search for a step's saddles with the learned potential PET-MAD (72 atoms): 881 s on 16 vCPUs (AMD EPYC).", "rev-vdW-DF2 search for a saddle and its ends in our DFT code, with the learned potential PET-MAD choosing the steps, 2 runs (72 atoms): 1,032 to 4,615 s each on 16 vCPUs (Intel Xeon).", "rev-vdW-DF2 relaxation of a slab in our DFT code (64 atoms): 29 s on 16 vCPUs (AMD EPYC).", "rev-vdW-DF2 single point on a slab in our DFT code, with a search for lower electronic states, 3 runs (64 to 72 atoms): 16 to 507 s each on 16 vCPUs (AMD EPYC, Intel Xeon).", "r²SCAN+rVV10 single point on a slab in our DFT code, with a search for lower electronic states, 2 runs (64 to 72 atoms): 130 s each on 16 vCPUs (AMD EPYC).", "optB88-vdW single point on a slab in our DFT code, with a search for lower electronic states, 2 runs (64 to 72 atoms): 32 to 52 s each on 16 vCPUs (AMD EPYC).", "RPBE single point on a slab in our DFT code, with a search for lower electronic states, 2 runs (64 to 72 atoms): 24 to 48 s each on 16 vCPUs (AMD EPYC).", "searches for saddles and their ends with a learned potential, and not DFT (72 atoms): 31 s on one shared H100.", "rev-vdW-DF2 force constants of an adsorbate by finite differences in our DFT code, 2 runs (72 atoms): 336 to 1,117 s each on 16 vCPUs (AMD EPYC, Intel Xeon)."]}